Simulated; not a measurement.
{"formula": "Zn2AuInS4", "space_group": "I-42m", "property": "refractive index and optical absorption", "method": {"name": "r²SCAN by independent particles, moved to HSE06's gap, without excitons, local fields, phonons or spin–orbit coupling", "program": "dft", "known_error": "In our tests on 54 crystals with direct gaps over 1.2 eV, it missed the refractive index measured below the gap by 3% on average, while Abbe numbers were about a quarter too high, and absorption near the edge was often only half the measured."}, "notes": ["If p, d or f levels of Au form a band edge, spin–orbit coupling mixes them, which can shrink the spread between polarisations.", "The onsets share the error of HSE06's gap. In our tests on 150 semiconductors to which it gave 1 to 4 eV, HSE06 missed the measured gap by 0.3 eV on average, and was up to about 1 eV too narrow in ionic ones."], "caution": "Some of these results are doubtful; see the notes after them.", "values": {"refractive_index_at_long_wavelengths": 2.54, "electronic_permittivity": 6.45, "refractive_index_at_589_nm": 2.76, "refractive_index_at_589_nm_by_polarisation": {"across c": 2.72, "along c": 2.83}, "birefringence_at_long_wavelengths": 0.012, "birefringence_at_589_nm": 0.107, "abbe_number": null, "onset_of_direct_absorption_at_1_per_μm_eV": 1.63, "onset_above_band_gap_eV": 0.04, "onset_of_direct_absorption_at_10_per_μm_eV": 3.05, "direct_absorption_at_589_nm_per_μm": 4.7, "efficiency_of_an_ideal_solar_cell_0.5_μm_thick_by_direct_absorption_percent": 28.5}, "structure": {"cell": {"a": 5.559, "c": 11.249}, "sites": [["Zn", "4d", 0, 0.5, 0.25], ["Au", "2a", 0, 0, 0], ["In", "2b", 0, 0, 0.5], ["S", "8i", 0.2479, 0.2479, 0.3644]], "relaxed_in": "r²SCAN", "starting_structure": "a calculated one from the Alexandria database"}, "ground_state": {"method": "r²SCAN", "program": "dft", "energy_above_hull_meV_per_atom": 85, "magnetic_order": "none"}, "notes_on_the_results": {"notes": ["Every transition is moved up by 0.63 eV, which makes the least direct gap 1.59 eV, as in HSE06. That is also its band gap.", "The transition across r²SCAN's least direct gap, at Γ, is allowed: its Kane energy 2|p|²/m is 3.91 eV, as a mean over polarisations (5.9 across c and 0.00 along c). That is summed over the 2 transitions within about 0.03 eV of the lowest.", "Some polarisation reaches 1 per μm at 1.61 eV, and at 1.86 eV all of them do, a spread of 0.25 eV. By axis, it is first reached at 1.61 eV across c and 1.86 eV along c.", "Up to 9 eV, the mean ε₂, smoothed by 0.1 eV, has peaks of 4.0 at 3.6 eV, 6.3 at 5.0 eV and 10 at 7.1 eV.", "Light of 589 nm lies above the direct gap, so the index there is the real part of a complex one, which we haven't tested and which can change fast with the wavelength. The mean index doesn't rise from 656 nm to 486, where it is 2.78 and 2.76, so it has no Abbe number.", "Sunlight (AM1.5G) offers 25.8 mA/cm² above the band gap of 1.59 eV, of which a film 500 nm thick on a mirror, with no reflection at its front, absorbs 24.0. With only the radiative loss of a perfect absorber with that gap, a film's efficiency would be 28.5%.", "Spin–orbit coupling, which is left out, narrows the least direct gap by 0.08 eV, and may move the onsets by as much.", "The remaining notes are on the crystal's structure and ground state.", "At its size, the gap in r²SCAN is typically 20 to 40% too narrow, by our tests, and can be under half the real one."]}, "run_times": {"this_property": ["HSE06 single point with band energies (8 atoms, 5×5×5 k-mesh, bands at 3 k-points): 25 s on 16 vCPUs (AMD EPYC).", "r²SCAN single point with independent-particle optics (8 atoms, 200 k-points, 100-point k-mesh for the optics, 74 bands, k·p interpolation between the k-points): 32 s on 4 vCPUs (AMD EPYC).", "r²SCAN single point with independent-particle optics (8 atoms, 200 k-points, 1 k-point for the optics, 13 empty bands): 18 s on 4 vCPUs (AMD EPYC).", "Together these used 10 vCPU-minutes."]}}